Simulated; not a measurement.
{"material": "amorphous SiO₂/largely crystalline HfO₂ with an oxide layer of 75% Mo and 25% Dy", "family": "dipole layers between amorphous silica and largely crystalline hafnia", "design": {"dopant": "Mo", "codopant": "Dy", "share": 25}, "added_cations_1e14_per_cm2": {"Dy": 1.81, "Mo": 5.44}, "method": "Learned potentials made this structure. NEP89 quenched the two films, and PET-MAD relaxed them, and then, with every mass set to 25 u, melted the middle of the stack at 5000 K, held it at 3200 K for 4.5 ps, cooled it to 1400 K in 9 ps and then to 100 K, and relaxed it. r²SCAN in our DFT code at 500 eV (PAW, Γ point, dipole correction) then relaxed it for up to 12 steps, towards 0.12 eV/Å. Atoms tagged 0 stayed where the potentials put them, and those tagged 2 moved as one body. The undoped stacks' and crystalline oxides' values were calculated beforehand in our DFT code, with the same PAW files. A threshold shift is the vacuum step of a blank, which is the same stack with a layer of HfO₂, less this stack's. The learned potential is poor for open 4f shells, so it melted Y in place of Dy, and only the DFT relaxation tells the two apart. There Dy is trivalent, with its 4f electrons held in the core, so their levels are left out of the gap.", "check_against_measurements": "This method missed its check: for six elements, differences between mean shifts were 0.32 V off, where 0.25 was allowed and predicting no change gives 0.44. That supports a large change's direction, and not its size. The other quantities are unchecked. Measured with Dy alone, in other stacks: about −0.25 V from a 1 nm cap, of which an unknown share reached the interface (Van Elshocht et al., Journal of Vacuum Science and Technology B 27, 209, 2009). No measured shift was compared for Mo.", "limits": "There is no silicon channel, gate metal or fixed charge, and the layer was put at the interface by hand. The potentials have no explicit long-range electrostatics. PET-MAD's energies favour large dipoles more than r²SCAN's do, so it probably exaggerates differences between layers. The slab's free faces can set its gap. The melt's height is fixed by an assumed volume for each oxide, which the added thickness mostly repeats.", "note": "This is one small glass. Its step scatters from glass to glass by 0.6 to 1.2 V, depending on the layer, so only the mean of many is a prediction. A state's shares are as our DFT code divides it among the atoms, and another division would give other shares.", "caution": "Some of these results are doubtful; see the notes after them.", "zero_of_the_shifts": "The blank only adds HfO₂ to HfO₂, which should shift nothing, yet its vacuum step lies 0.26 ± 0.05 V from that of the stack with no layer, for an unknown cause. So the zero of these shifts is unsure by about that much, and those from the blank were mostly more negative than the measured ones. This layer's mean shift is negative from the blank and positive from the stack with no layer, so the calculation doesn't show which way it moves a threshold.", "threshold_shift_of_all_cells_V": {"mean": -0.153, "standard_error": 0.077, "cells": 123, "mean_from_the_stack_with_no_layer": 0.105}, "r2SCAN": {"vacuum_step_hafnia_less_silica_eV": -2.146, "slab_gap_eV": 2.869, "highest_filled_state_shares": {"Si": 0.03, "O": 0.95, "Hf": 0.0, "Mo": 0.0, "Dy": 0.02}, "lowest_empty_state_shares": {"Si": 0.01, "O": 0.38, "Hf": 0.04, "Mo": 0.57, "Dy": 0.0}, "threshold_shift_V": 0.063, "largest_force_left_eV_per_angstrom": 0.14, "dopants": {"Dy": {"effective_coordination_number": 5.04, "oxygen_bond_angstrom": 2.268, "share_of_its_oxygens_on_Si": 0.17, "share_of_its_oxygens_on_Hf": 0.67}, "Mo": {"effective_coordination_number": 3.97, "oxygen_bond_angstrom": 1.794, "share_of_its_oxygens_on_Si": 0.12, "share_of_its_oxygens_on_Hf": 0.6}}, "Si_O_Si_bridges": 44, "oxygens_on_one_Si": 8, "O_O_bonds": 0}, "structure_from_the_learned_potentials": {"cell_angstrom": [10.5, 10.5, 30.0], "elements": "Si Si Si O O Si O Si O O O O O Si O Si O Si O O O Si O O Si O O O O O Si Si Si O Si Si O Si O O O O Si O Si O O O O O Si Si O O O Si Si O O O Si O O Si O O O O O O O O Hf O O O Hf O O O O O O O O O O O Hf Hf O O O O Hf O Hf Hf Hf Hf Hf O O O O Hf O Hf O Hf Hf O O O O Hf O O Hf O Hf Hf Hf O O Hf Hf O Hf Hf O O O O Hf O O O O O O O O O Mo O Mo Mo O O O O O Mo O O Dy O O O O Mo O O O O O O O O O Dy Mo", "tags": "10000010011110101010001000001111110011000001101000111111111011110110100012221221221222211111122111212121121212221121112221122111221221211122122111111111111111111111111111111", "positions_angstrom": [[3.857, 6.402, 11.675], [4.351, 6.326, 8.603], [2.448, 8.462, 7.754], [2.838, 4.144, 5.914], [7.627, 9.33, 5.056], [5.653, 1.527, 7.503], [5.16, 0.733, 8.814], [7.677, 0.293, 5.75], [6.146, 0.677, 6.184], [0.53, 8.122, 13.259], [7.115, 8.665, 11.252], [3.83, 6.172, 10.096], [2.948, 7.701, 11.966], [7.079, 5.138, 5.856], [8.83, 2.088, 12.018], [1.261, 4.443, 6.164], [10.328, 0.038, 14.014], [0.442, 7.311, 6.104], [3.608, 9.946, 10.626], [1.574, 8.473, 6.37], [0.241, 3.421, 5.362], [9.214, 2.897, 5.679], [9.2, 7.447, 14.939], [8.537, 1.519, 5.02], [8.112, 7.9, 5.686], [5.745, 7.101, 8.444], [7.882, 7.853, 7.307], [10.353, 6.924, 7.555], [8.813, 7.106, 12.246], [1.958, 0.542, 17.556], [0.151, 7.424, 9.095], [9.679, 2.183, 10.673], [8.364, 7.679, 10.824], [9.578, 8.313, 9.956], [7.291, 6.694, 8.296], [4.309, 4.074, 6.592], [4.86, 9.318, 12.678], [6.028, 8.244, 12.391], [3.362, 9.729, 8.102], [4.557, 2.524, 6.905], [8.149, 4.062, 5.295], [8.451, 0.153, 7.168], [8.473, 1.536, 8.037], [0.717, 1.715, 11.005], [3.699, 0.257, 9.267], [7.405, 5.312, 7.448], [1.437, 8.384, 9.022], [3.285, 7.091, 7.668], [7.002, 2.208, 8.106], [9.685, 7.836, 5.252], [3.349, 9.27, 12.05], [9.867, 7.058, 13.47], [7.862, 6.525, 9.788], [5.4, 6.79, 12.053], [10.35, 5.537, 13.474], [3.084, 3.608, 12.987], [2.127, 2.375, 10.586], [9.054, 1.225, 9.504], [1.9, 3.9, 10.116], [4.376, 4.826, 8.027], [1.056, 9.528, 13.901], [3.342, 5.11, 12.466], [0.417, 6.028, 9.861], [0.599, 4.494, 9.364], [0.984, 4.418, 7.783], [2.74, 1.539, 9.352], [9.825, 3.653, 9.921], [9.368, 2.627, 7.277], [6.729, 8.099, 13.874], [7.318, 6.586, 5.122], [1.026, 5.926, 5.526], [5.529, 4.662, 5.667], [2.913, 10.158, 21.074], [3.846, 6.41, 23.158], [6.334, 1.164, 24.917], [3.847, 9.91, 23.16], [6.533, 2.725, 20.866], [6.376, 6.411, 22.96], [1.129, 6.406, 22.981], [4.87, 1.063, 21.381], [6.333, 4.662, 24.914], [3.534, 1.157, 24.978], [7.64, 8.733, 20.505], [8.774, 8.158, 24.98], [1.088, 4.657, 24.937], [6.334, 8.167, 24.91], [9.103, 2.904, 23.166], [2.77, 6.04, 20.123], [9.211, 10.004, 20.817], [3.828, 7.664, 19.514], [5.278, 4.47, 21.345], [5.07, 8.919, 15.997], [4.223, 9.759, 19.605], [6.376, 9.917, 22.956], [2.385, 6.408, 24.561], [1.196, 3.336, 16.675], [0.826, 6.618, 20.744], [3.219, 9.707, 16.562], [10.221, 1.155, 23.46], [7.762, 4.146, 16.294], [7.626, 9.909, 24.545], [1.605, 5.75, 15.725], [1.13, 9.909, 22.98], [5.343, 6.324, 19.303], [9.606, 5.2, 16.222], [2.385, 2.906, 24.56], [5.549, 2.946, 19.149], [10.218, 4.655, 23.463], [3.506, 4.77, 17.621], [7.626, 6.408, 24.547], [2.385, 9.908, 24.561], [9.103, 9.906, 23.164], [10.261, 8.333, 21.399], [1.815, 0.905, 20.2], [6.378, 2.907, 22.958], [1.106, 2.708, 20.879], [0.19, 4.586, 21.199], [10.016, 1.259, 16.618], [7.626, 2.905, 24.547], [3.534, 8.158, 24.977], [4.965, 4.66, 23.441], [4.245, 4.498, 19.611], [9.298, 4.588, 19.308], [1.13, 2.902, 22.978], [3.849, 2.909, 23.162], [0.199, 4.171, 14.771], [6.04, 9.973, 20.668], [2.744, 3.384, 20.162], [4.964, 8.162, 23.439], [4.966, 1.16, 23.44], [3.118, 8.129, 17.735], [1.089, 8.159, 24.938], [8.772, 4.655, 24.978], [2.194, 8.374, 20.67], [10.219, 8.158, 23.463], [7.567, 0.923, 20.951], [10.174, 1.196, 21.445], [8.912, 3.165, 14.88], [1.09, 1.159, 24.938], [8.776, 1.154, 24.979], [4.313, 3.288, 14.045], [9.104, 6.407, 23.168], [3.532, 4.659, 24.976], [8.05, 5.524, 17.97], [1.793, 4.905, 17.228], [1.835, 9.211, 15.303], [4.94, 1.802, 14.924], [5.888, 7.438, 15.377], [4.515, 6.559, 14.984], [6.2, 1.096, 13.964], [9.336, 6.388, 20.108], [9.924, 10.4, 18.955], [7.911, 2.816, 17.897], [6.62, 1.462, 17.477], [2.203, 10.044, 12.843], [3.584, 0.722, 14.837], [7.029, 6.533, 20.731], [1.702, 3.405, 13.761], [7.854, 4.19, 20.589], [5.11, 8.192, 21.325], [6.948, 5.822, 15.583], [8.781, 6.98, 16.697], [0.008, 2.751, 19.075], [7.527, 0.658, 16.261], [9.922, 7.77, 17.641], [0.733, 5.472, 18.606], [3.195, 2.496, 11.807], [4.853, 1.055, 16.811], [6.545, 0.258, 18.75], [7.254, 7.915, 16.905], [6.097, 2.969, 16.045], [8.597, 1.204, 13.925], [0.363, 1.148, 18.058]]}, "structure_after_r2SCAN": {"cell_angstrom": [10.5, 10.5, 30.0], "elements": "Si Si Si O O Si O Si O O O O O Si O Si O Si O O O Si O O Si O O O O O Si Si Si O Si Si O Si O O O O Si O Si O O O O O Si Si O O O Si Si O O O Si O O Si O O O O O O O O Hf O O O Hf O O O O O O O O O O O Hf Hf O O O O Hf O Hf Hf Hf Hf Hf O O O O Hf O Hf O Hf Hf O O O O Hf O O Hf O Hf Hf Hf O O Hf Hf O Hf Hf O O O O Hf O O O O O O O O O Mo O Mo Mo O O O O O Mo O O Dy O O O O Mo O O O O O O O O O Dy Mo", "tags": "10000010011110101010001000001111110011000001101000111111111011110110100012221221221222211111122111212121121212221121112221122111221221211122122111111111111111111111111111111", "positions_angstrom": [[4.01, 6.393, 11.688], [4.351, 6.326, 8.603], [2.448, 8.462, 7.754], [2.838, 4.144, 5.914], [7.627, 9.33, 5.056], [5.653, 1.527, 7.503], [5.193, 0.707, 8.81], [7.677, 0.293, 5.75], [6.146, 0.677, 6.184], [0.653, 8.356, 13.348], [7.333, 8.623, 11.374], [3.856, 6.214, 10.113], [3.116, 7.674, 12.111], [7.079, 5.138, 5.856], [8.905, 2.151, 12.03], [1.261, 4.443, 6.164], [10.688, 0.313, 14.146], [0.442, 7.311, 6.104], [3.773, 9.821, 10.636], [1.574, 8.473, 6.37], [0.241, 3.421, 5.362], [9.214, 2.897, 5.679], [9.39, 7.446, 14.941], [8.537, 1.519, 5.02], [8.112, 7.9, 5.686], [5.745, 7.101, 8.444], [7.882, 7.853, 7.307], [10.353, 6.924, 7.555], [9.116, 7.013, 12.233], [2.512, 0.861, 17.719], [0.2, 7.404, 9.084], [9.725, 2.203, 10.666], [8.509, 7.608, 10.857], [9.647, 8.296, 9.95], [7.291, 6.694, 8.296], [4.309, 4.074, 6.592], [5.062, 9.286, 12.731], [6.206, 8.192, 12.45], [3.362, 9.729, 8.102], [4.557, 2.524, 6.905], [8.149, 4.062, 5.295], [8.451, 0.153, 7.168], [8.473, 1.536, 8.037], [0.758, 1.736, 11.039], [3.76, 0.192, 9.3], [7.405, 5.312, 7.448], [1.47, 8.377, 9.034], [3.285, 7.091, 7.668], [7.002, 2.208, 8.106], [9.685, 7.836, 5.252], [3.548, 9.243, 12.111], [10.142, 7.131, 13.49], [7.898, 6.53, 9.79], [5.561, 6.777, 12.007], [10.85, 5.697, 13.602], [3.437, 3.562, 13.028], [2.184, 2.364, 10.633], [9.078, 1.252, 9.508], [1.975, 3.873, 10.105], [4.376, 4.826, 8.027], [1.315, 9.696, 14.009], [3.614, 5.058, 12.471], [0.497, 6.022, 9.86], [0.669, 4.487, 9.369], [0.984, 4.418, 7.783], [2.791, 1.455, 9.456], [9.888, 3.67, 9.934], [9.368, 2.627, 7.277], [6.902, 7.929, 13.913], [7.318, 6.586, 5.122], [1.026, 5.926, 5.526], [5.529, 4.662, 5.667], [3.495, 10.732, 21.337], [4.441, 6.944, 23.442], [6.928, 1.698, 25.201], [4.441, 10.444, 23.443], [7.077, 3.267, 21.107], [6.97, 6.945, 23.244], [1.723, 6.94, 23.265], [5.441, 1.544, 21.659], [6.927, 5.196, 25.198], [4.128, 1.69, 25.262], [8.212, 9.213, 20.894], [9.368, 8.692, 25.264], [1.682, 5.191, 25.221], [6.928, 8.701, 25.194], [9.697, 3.437, 23.449], [3.272, 6.591, 20.406], [9.769, 10.515, 21.104], [4.344, 8.198, 19.78], [5.89, 5.078, 21.633], [5.218, 8.815, 15.928], [4.765, 10.265, 19.874], [6.97, 10.451, 23.24], [2.98, 6.941, 24.844], [1.809, 3.722, 16.957], [1.39, 7.166, 21.05], [3.552, 9.904, 16.593], [10.815, 1.689, 23.744], [8.298, 4.179, 16.406], [8.221, 10.442, 24.829], [2.07, 6.103, 15.872], [1.724, 10.442, 23.263], [5.869, 6.872, 19.58], [10.051, 5.356, 16.365], [2.979, 3.44, 24.844], [6.012, 3.52, 19.505], [10.812, 5.189, 23.747], [4.027, 5.307, 17.917], [8.22, 6.942, 24.831], [2.979, 10.442, 24.845], [9.697, 10.44, 23.447], [10.832, 8.855, 21.685], [2.408, 1.476, 20.399], [6.972, 3.44, 23.241], [1.636, 3.25, 21.15], [0.761, 5.143, 21.479], [10.568, 1.705, 16.993], [8.22, 3.438, 24.83], [4.128, 8.691, 25.26], [5.559, 5.194, 23.725], [4.778, 5.042, 19.922], [9.901, 5.148, 19.548], [1.725, 3.436, 23.262], [4.443, 3.443, 23.445], [0.76, 4.407, 14.967], [6.611, 10.466, 20.88], [3.324, 3.95, 20.631], [5.558, 8.695, 23.723], [5.56, 1.694, 23.724], [3.54, 8.548, 18.012], [1.684, 8.693, 25.221], [9.366, 5.188, 25.262], [2.768, 8.939, 20.986], [10.813, 8.692, 23.746], [8.1, 1.432, 21.063], [10.754, 1.697, 21.728], [9.526, 3.328, 14.978], [1.684, 1.693, 25.221], [9.37, 1.688, 25.263], [4.838, 3.173, 13.829], [9.698, 6.941, 23.452], [4.127, 5.193, 25.259], [8.547, 5.648, 18.117], [2.333, 5.346, 17.416], [2.097, 9.388, 15.424], [5.478, 1.77, 14.827], [6.137, 7.336, 15.474], [4.851, 6.31, 15.145], [6.623, 0.885, 13.893], [9.89, 6.933, 20.302], [10.588, 10.808, 19.272], [8.204, 2.766, 17.922], [7.242, 1.295, 17.39], [2.481, 10.098, 12.928], [4.048, 0.766, 14.9], [7.529, 7.029, 21.036], [2.228, 3.466, 14.062], [8.451, 4.661, 20.797], [5.684, 8.703, 21.602], [7.324, 5.751, 15.739], [9.054, 7.086, 16.735], [0.563, 3.234, 19.339], [8.213, 0.453, 16.258], [10.141, 8.024, 17.6], [1.288, 5.947, 18.775], [3.255, 2.472, 11.854], [5.462, 1.068, 16.784], [7.143, 0.301, 18.838], [7.448, 7.911, 16.949], [6.841, 2.795, 15.776], [8.947, 1.435, 14.002], [1.005, 1.574, 18.373]]}, "notes_on_the_results": {"known_limit": "Where our DFT code holds a lanthanide's 4f shell in the core, it uses pslibrary's PAW files with an added f projector. That projector was set by agreement with VASP, so a repeat in VASP isn't wholly independent. "}, "run_times": ["melt and quench of 2 cells with the learned potential PET-MAD, 64 runs (173 atoms): 3,286 to 8,444 s each on 4 vCPUs (AMD EPYC, Intel Xeon).", "r²SCAN relaxation in our DFT code, 126 runs (173 atoms): 131 to 970 s each on 16 vCPUs (AMD EPYC, Intel Xeon).", "HSE06 single point in our DFT code, 4 runs (173 atoms): 811 to 1,374 s each on 16 vCPUs (AMD EPYC, Intel Xeon)."]}